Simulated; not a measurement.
{"reaction": "AlMe2(CH2Ph) → AlMe2 + CH2Ph", "what": "Loss of CH2Ph from (benzyl)dimethylaluminium as a radical, in the gas", "ligands": {"Me": "methyl", "CH2Ph": "benzyl"}, "about": "Each species is calculated as one uncharged molecule in vacuum, in its lowest form found, whatever its form in a real solid, liquid or vapour. Molecules are chosen to fill series, and some have never been made.", "series": ["Loss of CH2Ph from MMe2(CH2Ph) as a radical, in the gas", "Loss of X from AlMe2X as a radical, in the gas"], "method": {"program": "The DFT code, in Gaussian basis sets, with all electrons and scalar relativity (X2C).", "structures": "Shapes, conformers and spins were searched with the learned potential OrbMol-v2. The lowest few of each spin were then relaxed in PBE0-D3(BJ), which also gave the harmonic vibrations. That used x2c-TZVPPall on C and H, and the energies' basis on other atoms.", "energies": "Single points on those structures, each with a search for lower electronic states, in x2c-TZVPPall (quadruple zeta from K on) with added diffuse functions, and with no counterpoise correction. Open shells are unrestricted, and so is a singlet where that lowers it. Each species has the spin that is lowest in ωB97M-V, which is the main method. ωB97M(2) is a double hybrid.", "CCSD(T)": "On restricted Hartree–Fock orbitals, in x2c-TZVPPall, plus MP2's change on going to x2c-QZVPPall with added diffuse functions. Hf to Hg instead have cc-pwCVTZ-PP and cc-pwCVQZ-PP, with core potentials. The valence is correlated, with any shells just under it, and the rest is frozen. It isn't extrapolated to a complete basis.", "thermal_terms": "An ideal gas at 1 bar, of rigid rotors with PBE0-D3(BJ)'s unscaled harmonic vibrations. The entropy of modes under about 100 cm⁻¹ is damped by Grimme's formula. Only one conformer counts, so entropies and free energies of floppy molecules are rough. All the methods share these terms, and the spin–orbit shift.", "charges_and_bond_orders": "Intrinsic charges and spin populations come from the DFT code's own form of intrinsic atomic orbitals, and bond orders are Wiberg–Mayer indices in similar orbitals.", "spin_orbit_coupling": "Only degenerate radicals' first-order lowering is counted, from their PBE0 orbitals, or for a free atom from the DFT code's built-in PBE atom."}, "check_against_measurements": "This reaction counts as unchecked, as the check had too few cases like it. On 36 measured main-group bond enthalpies (nearly all to H, halogens or alkyls, and none of them to Ga or In), ωB97M-V is off by a mean of 10 kJ/mol (3.1%), and passes the marks that were set beforehand.", "check_of_the_search": "Of 139 random reactions that were searched again, with 2.5 times the effort and other random starts, 0 of 263 species and 2 of 32 saddles came out over 4 kJ/mol lower. The largest fall in a barrier was 41 kJ/mol (13%). The reaction enthalpies moved by a mean of 0.1 kJ/mol (0.04%). That leaves out 1 whose repeat hadn't ended.", "products_less_reactants": {"enthalpy_at_298_K_kJ_per_mol": {"ωB97M-V": 305.5, "PBE0-D3(BJ)": 280.4, "r²SCAN-D4": 268.9, "ωB97M(2)": 303.1, "CCSD(T)": 296.2}, "agreement": "The 5 values agree on its sign. They span 37 kJ/mol, or 12% of ωB97M-V's.", "its_parts_kJ_per_mol": {"ωB97M-V electronic energy": 316.5, "spin–orbit shift": 0.0, "PBE0-D3(BJ) zero-point energy": -11.5, "heating to 298 K": 0.4}, "PBE0-D3(BJ)_entropy_at_298_K_J_per_mol_K": 170, "ωB97M-V_Gibbs_energy_at_1_bar_kJ_per_mol": {"298 K": 255, "500 K": 217, "700 K": 180}, "D3(BJ)_dispersion's_part_of_PBE0's_value_kJ_per_mol": 13.3}, "the_broken_bond_in_PBE0-D3(BJ)": {"ligand": "CH2Ph", "distances_Å": {"Al–C": 1.977}, "bond_order": 0.72, "relaxed_force_constant_N_per_m": 209, "ligand's_intrinsic_charge_e": -0.39, "ligand's_Bader_charge_e": -0.77, "electronic_energy_to_part_the_unrelaxed_fragments_kJ_per_mol": 337, "their_relaxation_afterwards_kJ_per_mol": {"the rest": -1, "the ligand": -45}}, "ceilings_on_the_rate": {"method": "A rough ceiling, as no path was searched: the equilibrium constant, times the rate at which the two products would rejoin if every collision of hard spheres 5 Å across did so, and at most kT/h. A barrier to rejoining, a change of spin or the need to line up makes the real rate lower, perhaps by powers of ten. It's the forward rate alone, in the high-pressure limit, so a small molecule at a reactor's pressure can be far slower, and a surface far faster. The rates aren't checked against measurements, and an error of 10 kJ/mol changes one 8-fold at 300 °C. The methods share their entropies, whose error can be tenfold too, and isn't in the spread.", "200 °C": {"log10_of_the_rate_per_s": {"ωB97M-V": -14.7, "PBE0-D3(BJ)": -12.0, "r²SCAN-D4": -10.7, "ωB97M(2)": -14.5, "CCSD(T)": -13.7}, "spread_across_methods_in_powers_of_ten": 4.0, "in_ωB97M-V": {"set_by": "the products' parting", "ΔH_kJ_per_mol": 304, "log10_of_the_prefactor_of_exp(−ΔH/RT)_per_s": 18.9}}, "300 °C": {"log10_of_the_rate_per_s": {"ωB97M-V": -8.8, "PBE0-D3(BJ)": -6.5, "r²SCAN-D4": -5.5, "ωB97M(2)": -8.6, "CCSD(T)": -7.9}, "spread_across_methods_in_powers_of_ten": 3.3, "in_ωB97M-V": {"set_by": "the products' parting", "ΔH_kJ_per_mol": 303, "log10_of_the_prefactor_of_exp(−ΔH/RT)_per_s": 18.9}}, "400 °C": {"log10_of_the_rate_per_s": {"ωB97M-V": -4.6, "PBE0-D3(BJ)": -2.7, "r²SCAN-D4": -1.8, "ωB97M(2)": -4.4, "CCSD(T)": -3.9}, "spread_across_methods_in_powers_of_ten": 2.8, "in_ωB97M-V": {"set_by": "the products' parting", "ΔH_kJ_per_mol": 302, "log10_of_the_prefactor_of_exp(−ΔH/RT)_per_s": 18.8}}}, "species": [{"species": "AlMe2(CH2Ph)", "name": "(benzyl)dimethylaluminium", "formula": "C9H13Al", "spin": "singlet", "starts_relaxed": {"by the learned potential": 32, "by DFT, until clearly higher": 2}, "in_PBE0-D3(BJ)": {"bonds_to_the_centre": [{"ligand": "Me", "count": 2, "distances_Å": {"Al–C": 1.955}, "bond_order": 0.83, "relaxed_force_constant_N_per_m": 227, "ligand's_intrinsic_charge_e": -0.38}, {"ligand": "CH2Ph", "count": 1, "distances_Å": {"Al–C": 1.977}, "bond_order": 0.72, "relaxed_force_constant_N_per_m": 209, "ligand's_intrinsic_charge_e": -0.39}], "angles_degrees": {"C–Al–C": [119, 121]}, "centre's_charge_e": {"intrinsic": 1.16, "Bader": 2.29}, "dipole_moment_D": 0.34, "highest_filled_level_eV": -6.3, "orbital_gap_eV": 5.6, "zero_point_energy_kJ_per_mol": 496.1, "entropy_at_298_K_J_per_mol_K": 455, "strongest_harmonic_infrared_bands_[cm⁻¹,km/mol]": [[670, 41], [748, 250], [777, 45], [1042, 83], [1217, 61]], "atoms_Å": "Al 0.000 0.000 0.000; C -0.119 -1.915 0.373; H -0.494 -2.456 -0.503; H 0.866 -2.335 0.597; H -0.779 -2.148 1.211; C 1.229 0.693 -1.353; H 1.246 1.784 -1.398; H 0.954 0.326 -2.348; H 2.252 0.351 -1.169; C 1.046 2.349 2.000; C 2.087 2.415 2.911; C 2.143 1.532 3.980; C 1.143 0.581 4.124; C 0.101 0.515 3.214; C 0.019 1.405 2.135; C -1.045 1.268 1.099; H 1.013 3.047 1.171; H 2.860 3.164 2.786; H 2.956 1.584 4.692; H 1.171 -0.114 4.955; H -0.677 -0.231 3.341; H -1.257 2.215 0.604; H -1.963 0.848 1.509"}}, {"species": "AlMe2", "name": "dimethylaluminium", "formula": "C2H6Al", "spin": "doublet", "⟨S²⟩_in_ωB97M-V": 0.751, "starts_relaxed": {"by the learned potential": 16, "by DFT, until clearly higher": 1}, "in_PBE0-D3(BJ)": {"bonds_to_the_centre": [{"ligand": "Me", "count": 2, "distances_Å": {"Al–C": 1.969}, "bond_order": 0.87, "relaxed_force_constant_N_per_m": 207, "ligand's_intrinsic_charge_e": -0.38}], "angles_degrees": {"C–Al–C": [118]}, "centre's_charge_e": {"intrinsic": 0.76, "Bader": 1.49}, "centre's_intrinsic_spin_population": 0.82, "dipole_moment_D": 0.43, "highest_filled_level_eV": -4.98, "orbital_gap_eV": 3.22, "zero_point_energy_kJ_per_mol": 182.5, "entropy_at_298_K_J_per_mol_K": 312, "strongest_harmonic_infrared_bands_[cm⁻¹,km/mol]": [[672, 60], [738, 74], [1185, 15], [3021, 20], [3096, 20]], "atoms_Å": "Al 0.000 0.000 0.000; C 1.318 0.238 1.444; H 0.907 0.658 2.362; H 1.767 -0.732 1.685; H 2.128 0.891 1.100; C 0.656 -0.666 -1.733; H 1.182 -1.616 -1.586; H -0.125 -0.820 -2.479; H 1.383 0.043 -2.143"}}, {"species": "CH2Ph", "name": "benzyl radical", "formula": "C7H7", "smiles": "[CH2]c1ccccc1", "spin": "doublet", "⟨S²⟩_in_ωB97M-V": 0.791}], "run_times": ["search over shapes, conformers and spins, with the learned potential OrbMol-v2, 3 runs (9 to 23 atoms): 30 to 156 s each on 4 vCPUs (AMD EPYC).", "PBE0-D3(BJ) relaxations and vibrations, in the DFT code (23 atoms): 290 s on 8 vCPUs (AMD EPYC).", "single points in four functionals, with PBE0's charges and bond orders, in the DFT code (23 atoms): 144 s on 8 vCPUs (AMD EPYC).", "PBE0-D3(BJ) relaxations and vibrations, in the DFT code, 2 runs (9 to 14 atoms): 30 to 91 s each on 4 vCPUs (AMD EPYC).", "single points in four functionals, with PBE0's charges and bond orders, in the DFT code, 2 runs (9 to 14 atoms): 47 to 86 s each on 4 vCPUs (AMD EPYC).", "CCSD(T) in a triple-zeta basis, and MP2 in a quadruple-zeta one, in the DFT code (23 atoms): 501 s on 32 vCPUs (AMD EPYC).", "CCSD(T) in a triple-zeta basis, and MP2 in a quadruple-zeta one, in the DFT code (9 atoms): 18 s on 8 vCPUs (AMD EPYC).", "CCSD(T) in a triple-zeta basis, and MP2 in a quadruple-zeta one, in the DFT code (14 atoms): 287 s on 16 vCPUs (AMD EPYC).", "PBE0-D3(BJ) single points of the two unrelaxed fragments, in the DFT code (9 atoms): 7 s on 8 vCPUs (AMD EPYC)."]}